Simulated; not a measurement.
{"formula": "AgAlS2", "space_group": "R3m", "property": "refractive index and optical absorption", "method": {"name": "r²SCAN by independent particles, moved to HSE06's gap, without excitons, local fields, phonons or spin–orbit coupling", "program": "dft", "known_error": "In our tests on 54 crystals with direct gaps over 1.2 eV, it missed the refractive index measured below the gap by 3% on average, while Abbe numbers were about a quarter too high, and absorption near the edge was often only half the measured."}, "notes": ["The onsets share the error of HSE06's gap. In our tests on 80 compounds of Cu or Ag, HSE06 missed the measured gap by 0.35 eV on average, and was usually too narrow.", "The remaining notes are on the crystal's structure and ground state.", "r²SCAN puts Cu's and Ag's filled d levels too high, so such a compound's gap is typically 0.6 to 1.1 eV too narrow, and can close."], "structure": {"cell": {"a": 3.517, "c": 20.664}, "sites": [["Ag", "3a", 0, 0, 0], ["Al", "3a", 0, 0, 0.1563], ["S", "3a", 0, 0, 0.4226], ["S", "3a", 0, 0, 0.8832]], "relaxed_in": "r²SCAN", "starting_structure": "a calculated one from the Materials Project"}, "values": {"refractive_index_at_long_wavelengths": 2.55, "electronic_permittivity": 6.5, "refractive_index_at_589_nm": 2.69, "refractive_index_at_589_nm_by_polarisation": {"across c": 2.61, "along c": 2.86}, "birefringence_at_long_wavelengths": 0.214, "birefringence_at_589_nm": 0.26, "abbe_number": 13, "onset_of_direct_absorption_at_1_per_μm_eV": 2.86, "onset_above_band_gap_eV": 0.15, "onset_of_direct_absorption_at_10_per_μm_eV": 3.69, "direct_absorption_at_589_nm_per_μm": 0, "efficiency_of_an_ideal_solar_cell_0.5_μm_thick_by_direct_absorption_percent": 5.7}, "measured": ["Measured on AgAlS2 (chalcopyrite, I-42d): refractive index 2.3."], "ground_state": {"method": "r²SCAN", "program": "dft", "energy_above_hull_meV_per_atom": 89, "magnetic_order": "none"}, "notes_on_the_results": {"notes": ["Every transition is moved up by 0.54 eV, which makes the least direct gap 2.78 eV, as in HSE06. The band gap in HSE06 is 2.70 eV, and without phonons nothing is absorbed between the two.", "The transition across r²SCAN's least direct gap, at Γ, is allowed: its Kane energy 2|p|²/m is 3.90 eV, as a mean over polarisations (5.8 across c and 0.00 along c). That is summed over the 2 transitions within about 0.03 eV of the lowest.", "Some polarisation reaches 1 per μm at 2.82 eV, and at 3.36 eV all of them do, a spread of 0.54 eV. By axis, it is first reached at 2.82 eV across c and 3.36 eV along c.", "Up to 10 eV, the mean ε₂, smoothed by 0.1 eV, has peaks of 8.2 at 4.8 eV, 8.5 at 5.8 eV and 11 at 7.0 eV.", "Sunlight (AM1.5G) offers 4.0 mA/cm² above the band gap of 2.70 eV, of which a film 500 nm thick on a mirror, with no reflection at its front, absorbs 2.6 by direct transitions. With only the radiative loss of a perfect absorber with that gap, a film's efficiency would be 5.7%.", "The remaining notes are on the crystal's structure and ground state.", "The crystal lies 89 meV per atom above another structure of this formula, a measured one (COD 1509153) in space group I-42d."]}, "run_times": {"this_property": ["HSE06 single point with band energies (4 atoms, 196 k-points, bands at 4 k-points): 15 s on 16 vCPUs (AMD EPYC).", "r²SCAN single point with independent-particle optics (4 atoms, 256 k-points, 33 bands, k·p interpolation between the k-points): 13 s on 4 vCPUs (Intel Xeon).", "r²SCAN single point with independent-particle optics (4 atoms, 256 k-points, 1 k-point for the optics, 8 empty bands): 4 s on 4 vCPUs (Intel Xeon).", "Together these used 5.1 vCPU-minutes."]}}